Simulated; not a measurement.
{"formula": "ErAuAl", "space_group": "Pnma", "property": "Mössbauer parameters", "of": {"nucleus": "197Au"}, "method": {"name": "r²SCAN", "program": "our DFT code", "known_error": "Those of linear gold(I) were 11 to 38% too small, and those of square-planar gold(III) up to 1.9 mm/s off, most of all where the measured one is near zero."}, "notes": ["Spin–orbit coupling is left out, which can move the gradients at and beside Au. In our tests it moved some heavy elements' by next to nothing, and Bi's in Bi₂Se₃ by over half.", "The line was fitted to shifts from −1.47 to +2.45 mm/s, so one outside that range may be further off.", "The remaining notes are on the crystal's structure and ground state.", "Er is calculated as trivalent, with its 4f electrons held in the core, so their moment and levels are left out. Its PAW file is pslibrary's, regenerated with an added f projector that was set by agreement with VASP.", "The ground state's values with spin–orbit coupling are our DFT code's without it, plus the changes that VASP finds in r²SCAN, since our DFT code can't add it with our PAW files that hold 4f electrons in the core."], "structure": {"cell": {"a": 7.1, "b": 4.417, "c": 7.72}, "sites": [["Er", "4c", 0.0083, 0.25, 0.1987], ["Au", "4c", 0.2848, 0.25, 0.9057], ["Al", "4c", 0.1743, 0.25, 0.5783]], "relaxed_in": "r²SCAN", "starting_structure": "a calculated one from the Materials Project"}, "values": {"sites": {"Au": {"isomer_shift_mm_per_s": null, "quadrupole_splitting_mm_per_s": 1.37, "Vzz_1e21_V_per_m2": 12.0, "asymmetry": 0.69, "Vzz_axis": "towards a neighbouring Al"}}}, "ground_state": {"method": "r²SCAN", "program": "our DFT code", "energy_above_hull_meV_per_atom": 0, "magnetic_order_without_4f_moments": "none"}, "notes_on_the_results": {"notes": ["The parameters are for atoms at rest. Velocities are for the γ ray of 77.3 keV. The splitting has the sign of eQVzz, for the ground level's tabulated quadrupole moment Q of +547 mb (Stone, IAEA, INDC(NDS)-0833, 2021).", "At Au the isomer shift comes out as +5.21 mm/s.", "By Löwdin's projections in our DFT code, Au's d orbitals hold 9.49 electrons, and dxy + dx²−y² − (dxz + dyz)/2 − dz² is −0.02, with z along the axis of Vzz. These counts move charge from anions to cations, so they compare only between sites with like neighbours, and to about 0.03 electron. A positive imbalance makes Vzz more positive, but uneven p orbitals, which aren't counted, often outweigh it.", "The isomer shift is against a source in Pt, from the density at the nucleus by a straight line that is fitted to the measured shifts of 12 sites. It misses those by nearly a fifth of their range, so the shift isn't given as a value. Any hyperfine field from the 4f moments of Er is left out."]}, "run_times": {"this_property": ["Our DFT code, r²SCAN single point with electric field gradients (12 atoms, 770 k-points): 34 s on 4 vCPUs (AMD EPYC).", "Our DFT code, r²SCAN single point with electric field gradients on a coarser k-mesh as a check (12 atoms, 400 k-points): 73 s on 4 vCPUs (Intel Xeon).", "Our DFT code, r²SCAN single point (12 atoms, 400 k-points): 16 s on 16 vCPUs (AMD EPYC).", "Together these used 11 vCPU-minutes."]}}